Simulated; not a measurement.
{"material": "amorphous Sb₅₉S₂₉Te₁₂", "family": "selector and phase-change alloys", "design": {"base": "Sb", "second": "S", "second_percent": 29, "third": "Te", "third_percent": 12, "fourth": null, "fourth_percent": 0}, "nominal_atomic_percent": {"S": 29.0, "Sb": 59.0, "Te": 12.0}, "method": "One cell of this glass, which learned potentials quenched from the melt and DFT then relaxed. One cell's values scatter about the glass's. The melts were cooled under a load, which was chosen to bring six trial glasses near their measured densities. So fast a quench leaves more disorder than a real glass has, and the composition may really crystallise or unmix. VASP then calculated the cells in r²SCAN+rVV10 at one k-point, without spin. A cell counts as relaxed if no force is over 0.15 eV/Å. A learned potential proposes how the ions follow a strain or a field, and directions in which it slides are pinned. That can leave one cell's modulus a fifth too high. The moduli are Voigt's averages, an upper bound. Neighbours are counted within 0.4 Å of the sum of their covalent radii but not across four-membered rings, and their means are over the atoms. The mean bond length averages each kind of bond's median. The formation energy is from the elements' crystals and molecules, whose runs had their own cutoff and k-meshes, with no correction. The electrons' responses are plain r²SCAN's. The spectrum is of independent electrons on a finer mesh, with the empty bands raised by HSE06's shift. Tauc's line is fitted where α is 100,000 to 400,000 per cm. The index is at 1550 nm, from that spectrum alone. The index leaves out the defects' absorption, below the Tauc gap or under 0.25 eV in r²SCAN. A nearly gapless cell's index can be a fifth from the others'.", "check_against_measurements": {"summary": "Against measurements on chalcogenide films and glasses, this method's mean error, and its root-mean-square error in a change, were: density 3% low and 4% (32 cases, and 1 with no value); Young's modulus 14% low and 20% (32 cases); index 7% high and 11% (18 cases); dielectric constant κ 4% high and 24% (8 cases, and 2 with no value); Tauc gap 22% low and 29% (27 cases). Over amorphous materials of all sorts, they were 1% high and 2% for 50 bond lengths, and 1% high and 13% for 53 coordination numbers. Between like materials the Tauc gap did no better than predicting no change. There were too few cases to judge dielectric constant κ. No formation energy or thermal conductivity was compared.", "properties": {"density": {"bar": "met", "least_change_taken_as_resolved": "10%"}, "Young's modulus": {"bar": "missed, with an error in a change of 20%, against a bar of 13% and 44% for predicting no change", "least_change_taken_as_resolved": "22%"}, "refractive index": {"bar": "missed, with an error in a change of 11%, against a bar of 3.5% and 22% for predicting no change", "least_change_taken_as_resolved": "13%"}, "mean bond length": {"bar": "missed, with an error in a change of 2.7% among films, against a bar of 2% and 22% for predicting no change", "least_change_taken_as_resolved": "4%"}, "mean coordination number": {"bar": "missed, with an error in a change of 13% (15% among films), against a bar of 10% and 69% for predicting no change", "least_change_taken_as_resolved": "17%"}}, "failed": {"Tauc gap, between like materials": "an error in a change of 29%, against a bar of 9% and 24% for predicting no change"}}, "doubts": ["Its gap in r²SCAN is under 0.25 eV on the spectrum's finer mesh, and defect levels often inflate such a cell's ε∞, which here is 21.3."], "atoms_in_the_cell": {"S": 29, "Sb": 60, "Te": 12}, "density_g_per_cm3": 5.18, "youngs_modulus_gpa": 23.629, "mean_coordination": 2.673, "mean_bond_length_angstrom": 2.74, "formation_energy_ev_per_atom": -0.036, "refractive_index": 4.717, "tauc_gap_ev": 0.446, "bulk_modulus_gpa": 19.332, "shear_modulus_gpa": 9.114, "electronic_dielectric_constant": 21.284, "hse06_gap_between_levels_at_gamma_ev": 0.525, "failures": [], "structure_from_the_learned_potential": {"cubic_cell_side_angstrom": 14.401, "positions_angstrom": {"S": [[12.763, 1.256, 12.195], [9.146, 13.123, 7.868], [6.14, 3.597, 7.464], [4.577, 3.556, 1.999], [10.453, 7.114, 2.059], [4.678, 0.315, 2.48], [1.808, 6.732, 9.68], [0.804, 6.556, 13.177], [8.1, 7.914, 14.052], [7.092, 3.349, 11.28], [2.508, 1.387, 0.011], [13.066, 8.567, 10.197], [9.633, 13.387, 14.247], [7.519, 6.931, 6.833], [10.048, 9.35, 11.62], [13.672, 11.335, 1.565], [5.846, 6.627, 10.07], [5.814, 5.488, 13.728], [8.388, 1.829, 1.532], [10.937, 6.108, 5.579], [5.512, 13.648, 7.955], [12.623, 8.574, 14.24], [1.067, 8.164, 2.234], [13.981, 3.186, 0.798], [1.262, 13.809, 2.931], [5.577, 11.555, 2.557], [13.695, 11.386, 8.124], [11.291, 4.061, 2.703], [8.088, 4.399, 4.362]], "Sb": [[8.496, 12.375, 5.604], [1.673, 9.157, 8.749], [8.305, 13.824, 2.029], [4.501, 5.312, 8.41], [7.393, 8.104, 3.938], [8.982, 4.913, 6.613], [12.176, 0.571, 1.652], [13.734, 6.76, 3.339], [3.205, 5.539, 2.297], [4.567, 13.738, 4.742], [10.749, 13.394, 3.644], [11.319, 3.098, 11.191], [5.712, 13.549, 14.125], [5.383, 3.134, 13.105], [4.089, 8.246, 7.5], [11.88, 10.959, 14.308], [0.957, 2.719, 11.361], [8.107, 0.966, 8.311], [0.165, 13.52, 0.808], [2.962, 6.762, 11.839], [13.383, 4.059, 7.682], [3.195, 9.129, 4.882], [5.834, 3.573, 4.921], [3.23, 12.113, 13.849], [1.471, 5.332, 6.678], [11.527, 10.464, 9.816], [5.135, 0.3, 11.565], [0.963, 4.496, 3.968], [3.299, 10.68, 2.155], [7.631, 5.693, 11.991], [4.577, 9.974, 12.456], [14.229, 11.918, 5.833], [1.657, 3.71, 14.021], [0.136, 1.444, 8.405], [11.52, 7.382, 11.766], [10.077, 1.469, 14.201], [6.011, 10.513, 4.933], [8.027, 0.436, 11.171], [12.08, 7.029, 7.585], [1.742, 14.012, 11.984], [10.279, 8.689, 3.905], [2.718, 1.702, 2.478], [8.297, 6.126, 1.309], [12.195, 14.186, 8.351], [3.009, 1.55, 5.794], [0.698, 8.787, 14.285], [6.895, 9.401, 1.317], [0.402, 8.003, 6.359], [5.008, 12.277, 10.0], [12.832, 2.416, 3.749], [7.118, 11.204, 13.217], [0.323, 0.478, 5.719], [12.616, 5.305, 1.07], [13.554, 4.811, 10.448], [3.876, 1.031, 8.528], [11.794, 13.635, 11.186], [4.255, 8.441, 0.592], [8.02, 7.967, 9.005], [3.514, 4.011, 11.022], [10.751, 2.245, 8.501]], "Te": [[14.029, 11.993, 11.845], [10.624, 1.474, 5.213], [10.02, 5.786, 9.712], [2.071, 13.33, 9.241], [6.144, 10.061, 7.965], [9.778, 4.714, 13.771], [4.623, 6.199, 4.644], [10.264, 9.431, 7.498], [2.546, 11.447, 6.384], [7.959, 11.995, 10.604], [9.82, 10.772, 1.983], [7.221, 0.418, 4.918]]}}, "structure_relaxed_by_dft": {"cubic_cell_side_angstrom": 14.629, "positions_angstrom": {"S": [[12.947, 1.373, 12.415], [9.403, 13.4, 8.118], [6.375, 3.532, 7.665], [4.106, 4.191, 1.694], [10.481, 6.903, 2.346], [5.079, 1.079, 2.583], [1.573, 6.982, 9.741], [0.561, 6.61, 13.178], [8.204, 7.985, 14.428], [7.199, 3.477, 11.306], [2.646, 1.541, 14.572], [13.216, 8.859, 10.46], [10.064, 13.767, 0.002], [7.833, 7.049, 6.892], [10.137, 9.483, 11.806], [14.268, 11.435, 1.582], [5.951, 6.637, 9.995], [5.773, 5.598, 13.766], [8.963, 1.696, 2.047], [11.294, 6.297, 5.772], [5.571, 13.787, 7.982], [12.71, 8.75, 14.537], [0.987, 8.05, 2.027], [14.465, 3.27, 0.93], [1.83, 13.916, 3.008], [5.379, 11.854, 2.545], [14.038, 11.756, 8.415], [11.474, 3.783, 2.442], [8.516, 4.375, 4.602]], "Sb": [[8.46, 12.555, 5.992], [1.538, 9.376, 8.862], [8.606, 13.911, 2.049], [4.59, 5.396, 8.215], [7.366, 8.307, 3.886], [9.361, 5.092, 6.819], [12.72, 0.066, 2.229], [13.807, 6.844, 3.234], [3.219, 6.064, 2.959], [4.52, 14.172, 4.43], [10.711, 13.209, 4.035], [11.371, 3.143, 11.449], [5.553, 13.561, 14.344], [5.335, 3.29, 12.934], [3.933, 8.37, 7.536], [12.289, 11.229, 0.11], [0.86, 2.667, 11.426], [8.268, 0.935, 8.626], [0.559, 13.718, 0.961], [2.718, 6.884, 11.889], [13.531, 4.149, 7.723], [3.24, 9.321, 4.884], [6.317, 3.445, 5.191], [3.179, 11.99, 13.816], [1.325, 5.602, 6.839], [11.566, 10.657, 10.084], [5.23, 0.216, 11.791], [0.912, 4.71, 4.132], [3.238, 10.795, 1.932], [7.703, 5.794, 12.193], [4.875, 9.875, 12.634], [14.396, 12.092, 6.068], [1.672, 3.779, 14.013], [0.095, 1.533, 8.337], [11.655, 7.534, 11.921], [10.879, 1.531, 0.519], [5.92, 10.681, 4.84], [8.145, 0.296, 11.468], [12.294, 7.408, 7.788], [1.882, 14.292, 11.964], [10.273, 8.807, 3.851], [2.868, 2.068, 2.369], [8.305, 6.117, 1.39], [12.36, 14.524, 8.491], [3.029, 1.647, 5.909], [0.526, 8.812, 14.375], [6.925, 9.531, 1.27], [0.221, 8.318, 6.47], [5.071, 12.482, 10.014], [13.02, 2.321, 3.96], [7.263, 11.383, 13.446], [0.414, 0.431, 5.706], [12.873, 5.186, 0.996], [13.626, 4.777, 10.528], [4.065, 1.08, 8.542], [12.047, 13.981, 11.362], [4.366, 8.467, 0.52], [7.982, 7.98, 9.147], [3.353, 4.173, 10.915], [10.838, 2.296, 8.751]], "Te": [[14.285, 12.46, 12.132], [10.835, 1.188, 5.343], [10.178, 5.922, 9.952], [2.069, 13.758, 9.225], [6.141, 10.097, 7.931], [9.691, 4.691, 14.031], [5.006, 6.02, 5.178], [10.495, 9.657, 7.633], [2.572, 11.687, 6.284], [7.924, 12.143, 10.726], [10.045, 10.808, 1.843], [7.266, 0.294, 5.061]]}}, "run_times": ["melt and quench on a learned NEP in LAMMPS, and an anneal on PET-MAD-S 1.6, 6 runs (99 to 101 atoms): 964 to 1,378 s each on 4 vCPUs (AMD EPYC).", "r²SCAN+rVV10 relaxation in VASP, 6 runs (99 to 101 atoms): 595 to 1,883 s each on 16 vCPUs (AMD EPYC).", "r²SCAN response to a field in VASP, with no result, 3 runs: 148 to 6,172 s each on 16 vCPUs (AMD EPYC).", "r²SCAN+rVV10 elastic constants in VASP, 6 runs (99 to 101 atoms): 772 to 4,244 s each on 16 vCPUs (AMD EPYC, Intel Xeon).", "HSE06 levels in VASP, 4 runs (99 to 101 atoms): 155 to 190 s each on 16 vCPUs (AMD EPYC, Intel Xeon).", "r²SCAN optical spectrum in VASP, 4 runs (99 to 101 atoms): 380 to 905 s each on 16 vCPUs (AMD EPYC, Intel Xeon).", "r²SCAN response to a field in VASP (101 atoms): 4,075 s on 16 vCPUs (AMD EPYC).", "r²SCAN+rVV10 force constants in VASP (101 atoms): 733 s on 16 vCPUs (AMD EPYC)."]}